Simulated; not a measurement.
{"formula": "Sc2MgP2", "space_group": "P4/mbm", "property": "plasma frequency and Fermi velocity", "method": {"name": "r²SCAN", "program": "The DFT code and BoltzTraP2 26.3.1", "known_error": "In our tests on 28 metals, its plasma frequencies missed the measured ones by 13% in the median and were mostly too high, most of all in the magnets Fe and FeSn, at 1.7 and 2.6 times the measured."}, "notes": ["BoltzTraP2 interpolated the bands from 1890 irreducible k-points. The sums over the Fermi surface are at 300 K, without spin–orbit coupling. The plasma frequency is Drude's, unscreened. All electrons are taken to have one mean free path λ, which isn't calculated. Correlations that make electrons heavier are left out."], "values": {"plasma_frequency_eV": 1.87, "rms_fermi_velocity_1e5_m_per_s": 4.64, "resistivity_times_mean_free_path_1e-16_ohm_m2": 67.6, "lowest_plasma_frequency_eV": 1.69, "highest_plasma_frequency_eV": 1.96, "resistivity_times_mean_free_path_along_best_axis_1e-16_ohm_m2": 62.0, "resistivity_times_mean_free_path_along_worst_axis_1e-16_ohm_m2": 82.2}, "structure": {"cell": {"a": 7.054, "c": 3.572}, "sites": [["Sc", "4g", 0.1538, 0.6538, 0], ["Mg", "2b", 0, 0, 0.5], ["P", "4h", 0.3468, 0.8468, 0.5]], "relaxed_in": "r²SCAN", "starting_structure": "a calculated one from the Alexandria database"}, "ground_state": {"method": "r²SCAN", "program": "dft", "energy_above_hull_meV_per_atom": 129, "magnetic_order": "none"}, "notes_on_the_results": {"notes": ["The plasma frequency is 1.96 eV in the ab plane and 1.69 along c, with a root mean square of 1.87. On their own k-mesh, these sums have 0.11 states per eV and atom at the Fermi level.", "The resistivity times λ is 62.0 × 10⁻¹⁶ Ω m² in the ab plane and 82.2 along c, with a harmonic mean of 67.6."]}, "run_times": {"this_property": ["r²SCAN single point with band energies (10 atoms, 252 k-points, bands at 54 k-points): 13 s on 4 vCPUs (AMD EPYC).", "r²SCAN single point with band energies, 8 runs (10 atoms, 252 k-points): from 5 s (bands at 125 k-points) to 24 s (bands at 1,890 k-points) on 16 vCPUs (AMD EPYC), summing to 90 s.", "BoltzTraP2, band interpolation and Boltzmann transport, 5 runs (10 atoms, 5 bands): from 3 s (125 irreducible k-points) to 27 s (1,890 irreducible k-points) on 4 vCPUs (Intel Xeon), summing to 46 s.", "Together these used 28 vCPU-minutes."]}}